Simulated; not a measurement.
{"formula": "FeRu6Ga5", "space_group": "Cmmm", "property": "magnetic moments under pressure", "method": {"name": "r²SCAN, from cells of slightly less and more volume with the shape and atoms relaxed, at 0 K", "program": "dft", "known_error": "In our tests of r²SCAN on three strongly magnetic metals, the net moment's fall with pressure was within 12% of the measured one in two of them, but three times too small in YFe₂, and in 29 crystals whose d ln m/d ln V was 1 or more, another meta-GGA found no magnetic order in half, and typically differed by a factor of two in the rest."}, "notes": ["The remaining notes are on the crystal's structure and ground state.", "r²SCAN puts the magnetic metals Cr, Fe and Co too low in energy beside many of their compounds, so one that has been made can seem unstable, most of all where that element is among its competing phases.", "r²SCAN can give a metal moments that are too large, or that the real one lacks, and can choose the wrong order."], "structure": {"cell": {"a": 4.23, "b": 12.691, "c": 5.977}, "sites": [["Fe", "2a", 0, 0, 0], ["Ru", "4l", 0, 0.5, 0.2503], ["Ru", "8n", 0, 0.1662, 0.2499], ["Ga", "2d", 0, 0, 0.5], ["Ga", "4i", 0, 0.3355, 0], ["Ga", "4j", 0, 0.3337, 0.5]], "relaxed_in": "r²SCAN", "starting_structure": "a calculated one from the Alexandria database"}, "values": {"log_moment_slope_with_log_volume": 1.69, "hydrostatic_bulk_modulus_GPa": 227}, "ground_state": {"method": "r²SCAN", "program": "dft", "energy_above_hull_meV_per_atom": 1, "magnetic_order": "antiferromagnetic"}, "notes_on_the_results": {"notes": ["With 2% less and more volume (steps of 0.02 in ln V), and the shape and atoms relaxed, in the same magnetic order, the pressure changes by +4.77 and −4.33 GPa, which is a bulk modulus of 227 GPa. Each 1% of volume changes a by 0.33%, b by 0.33% and c by 0.33%.", "The integral of the spin density's size, which is 0.36 μB per atom, changes by −3.20% when squeezed and by +3.58% when stretched, so d ln m/d ln V is 1.69."]}, "run_times": {"this_property": ["r²SCAN relaxation in a fixed cell, 6 runs (24 atoms, 288 k-points, spin-polarised): from 42 s (2 steps) to 2.0 min (3 steps) on 16 vCPUs (Intel Xeon), summing to 9.1 min."]}}